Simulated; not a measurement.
{"formula": "Sr2ScGeSe5", "space_group": "Cmc2_1", "property": "plasma frequency and Fermi velocity", "method": {"name": "r²SCAN+rVV10", "program": "The DFT code and BoltzTraP2 26.3.1", "known_error": "In our tests on 28 metals, its plasma frequencies missed the measured ones by 13% in the median and were mostly too high, most of all in the magnets Fe and FeSn, at 1.7 and 2.6 times the measured."}, "notes": ["BoltzTraP2 interpolated the bands from 1454 irreducible k-points. The sums over the Fermi surface are at 300 K, without spin–orbit coupling. The plasma frequency is Drude's, unscreened. All electrons are taken to have one mean free path λ, which isn't calculated. Correlations that make electrons heavier are left out."], "caution": "Some of these results are doubtful; see the notes after them.", "structure": {"cell": {"a": 4.291, "b": 17.792, "c": 12.308}, "sites": [["Sr", "4a", 0, 0.1192, 0], ["Sr", "4a", 0, 0.1266, 0.3641], ["Sc", "4a", 0, 0.2088, 0.6592], ["Ge", "4a", 0, 0.4421, 0.2416], ["Se", "4a", 0, 0.0486, 0.6494], ["Se", "4a", 0, 0.2945, 0.0205], ["Se", "4a", 0, 0.3116, 0.3119], ["Se", "4a", 0, 0.3538, 0.6794], ["Se", "4a", 0, 0.4988, 0.9154]], "relaxed_in": "r²SCAN+rVV10", "starting_structure": "a calculated one from the Alexandria database"}, "values": {"plasma_frequency_eV": 1.94, "rms_fermi_velocity_1e5_m_per_s": 7.87, "resistivity_times_mean_free_path_1e-16_ohm_m2": 105, "lowest_plasma_frequency_eV": 0.07, "highest_plasma_frequency_eV": 3.34, "resistivity_times_mean_free_path_along_best_axis_1e-16_ohm_m2": 35.4, "resistivity_times_mean_free_path_along_worst_axis_1e-16_ohm_m2": null}, "ground_state": {"method": "r²SCAN+rVV10", "program": "dft", "energy_above_hull_meV_per_atom": 58, "magnetic_order": "none"}, "notes_on_the_results": {"notes": ["The plasma frequency is 3.34 eV along a, 0.26 along c and 0.07 along b, with a root mean square of 1.94. On their own k-mesh, these sums have 0.060 states per eV and atom at the Fermi level.", "The resistivity times λ is 35.4 × 10⁻¹⁶ Ω m² along a, 4400 along c and 71000 along b, with a harmonic mean of 105. A product of over 999 isn't given as a value, since it is only rough, and the k-mesh's noise can make it far too low.", "A plasma frequency under 0.2 eV may be mostly the k-mesh's noise.", "Its free electrons move almost only along one direction. Such a metal often opens a gap by a Peierls distortion, which needs a larger cell or less symmetry than the relaxation allows."]}, "run_times": {"this_property": ["r²SCAN+rVV10 single point with band energies, 10 runs (18 atoms, 120 k-points): from 28 s (bands at 96 k-points) to 2.5 min (bands at 320 k-points) on 16 vCPUs (AMD EPYC), summing to 17 min.", "BoltzTraP2, band interpolation and Boltzmann transport, 5 runs (18 atoms, 4 bands): from 3 s (48 irreducible k-points) to 9 s (1,454 irreducible k-points) on 4 vCPUs (AMD EPYC), summing to 21 s.", "Together these used 4.5 vCPU-hours."]}}